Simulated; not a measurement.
{"formula": "AgGa", "space_group": "Pmmn", "property": "orbital make-up of the electronic states", "method": {"name": "r²SCAN, with Löwdin's projections of the states", "program": "our DFT code", "known_error": "In our tests on 61 crystals, our DFT code and VASP agreed within 0.05 eV on a centre and 1 point on a share nine times in ten, but another choice of orbitals often changes a share by 10 to 60% of itself, and typically moves a centre by 0.1 eV, or by 0.3 for an early metal's d and 0.7 for a metal's p."}, "notes": ["Our DFT code projects the states on free atoms' orbitals, made orthogonal by Löwdin's method, and our own script averages over energy, so counts and shares are approximate.", "A shell's centre is the mean energy of the middle 80% of its filled states, over all its element's atoms, and its marks are the means around their 10% and 90% points. Its count includes its share of the bonds, so a formally empty shell has one too.", "Energies are from the Fermi level, and states are counted down to −12 eV, or −17 for Ga 4s and Ga 4p. A shell may have gaps between its marks, so its centre is a mean and needn't be a level. Weight in a distant band can pull a mark far out, and the centre too.", "Densities of states are of both spins, and are converged to about 5%, except beside narrow peaks and in dips. Those at the Fermi level are averaged over about 0.1 eV, so beside a steep edge they take in its tail.", "The rest of the states lies in shells that aren't named, such as most elements' outer s, or in no orbital, as between the atoms. Most metals' empty p shells aren't projected on, so their neighbours' counts and shares take in part of that weight."], "caution": "The crystal's structure or ground state is in some doubt; see the notes after the results.", "structure": {"origin_choice": 2, "cell": {"a": 2.918, "b": 4.851, "c": 4.792}, "sites": [["Ag", "2a", 0.25, 0.25, 0.1017], ["Ga", "2b", 0.25, 0.75, 0.4019]], "relaxed_in": "r²SCAN", "starting_structure": "a calculated one from the Alexandria database"}, "values": {"filled_shells": {"Ag 4d": {"electrons_per_atom": 9.8, "centre_eV": -5.42, "lower_mark_eV": -6.6, "upper_mark_eV": -4.1}, "Ga 4s": {"electrons_per_atom": 1.3, "centre_eV": -6.01, "lower_mark_eV": -9.9, "upper_mark_eV": -1.3}, "Ga 4p": {"electrons_per_atom": 2.2, "centre_eV": -4.05, "lower_mark_eV": -8.5, "upper_mark_eV": -0.7}}, "states_at_the_fermi_level_per_eV_per_atom": 0.25, "mean_states_per_eV_per_atom_in_ranges_from_the_fermi_level": {"−1.5 to 0 eV": 0.29, "−0.3 to 0 eV": 0.24, "0 to 0.3 eV": 0.25, "0 to 1.5 eV": 0.28}, "shares_at_the_fermi_level_percent": {"Ga 4p": 56, "Ga 4s": 19, "Ag 4d": 10, "the rest": 15}, "states_at_the_fermi_level_per_eV_per_atom_of_its_element": {"Ag 4d": 0.051, "Ga 4s": 0.096, "Ga 4p": 0.29}}, "ground_state": {"method": "r²SCAN", "program": "our DFT code", "energy_above_hull_meV_per_atom": 34, "magnetic_order": "none"}, "notes_on_the_results": {"notes": ["Within 1.5 eV of the Fermi level the density of states, per eV and atom and averaged over about 0.1 eV, is highest (0.34) at −1.35 eV. Within 1.5 eV of the Fermi level it is lowest (0.24) at +0.35 eV.", "The remaining notes are on the crystal's structure and ground state.", "Another structure of this formula, one built by analogy with a form of AuGa, in space group Pnma, lies 6 meV per atom below the crystal."]}, "run_times": {"this_property": ["Our DFT code, r²SCAN single point with density of states (4 atoms, 768 k-points, 4,312-point k-mesh for the density of states): 93 s on 4 vCPUs (Intel Xeon)."]}}